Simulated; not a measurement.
{"formula": "NbRhSn", "space_group": "F-43m", "property": "orbital make-up of the electronic states", "method": {"name": "r²SCAN, with Löwdin's projections of the states", "program": "our DFT code", "known_error": "In our tests on 61 crystals, our DFT code and VASP agreed within 0.05 eV on a centre and 1 point on a share nine times in ten, but another choice of orbitals often changes a share by 10 to 60% of itself, and typically moves a centre by 0.1 eV, or by 0.3 for an early metal's d and 0.7 for a metal's p."}, "notes": ["Our DFT code projects the states on free atoms' orbitals, made orthogonal by Löwdin's method, and our own script averages over energy, so counts and shares are approximate.", "A shell's centre is the mean energy of the middle 80% of its filled states, over all its element's atoms, and its marks are the means around their 10% and 90% points. Its count includes its share of the bonds, so a formally empty shell has one too.", "Energies are from the valence-band top, and states are counted down to −12 eV, or −17 for Nb 4d, Sn 5s and Sn 5p. A shell may have gaps between its marks, so its centre is a mean and needn't be a level. Weight in a distant band can pull a mark far out, and the centre too.", "The shares of the highest filled and the lowest empty state are means over any states that are degenerate with them. Those within 0.3 eV can differ, since a flatter band nearby can outweigh that state.", "The rest of the states lies in shells that aren't named, such as most elements' outer s, or in no orbital, as between the atoms. Most metals' empty p shells aren't projected on, so their neighbours' counts and shares take in part of that weight.", "These states are calculated without spin–orbit coupling, which would split Sn 5p.", "The remaining notes are on the crystal's structure and ground state.", "In an intermetallic compound, boride, carbide or silicide of a transition metal, the gap in r²SCAN can be too wide as well as too narrow."], "caution": "The crystal's structure or ground state is in some doubt; see the notes after the results.", "values": {"filled_shells": {"Nb 4d": {"electrons_per_atom": 4.1, "centre_eV": -1.84, "lower_mark_eV": -4.8, "upper_mark_eV": -0.4}, "Rh 4d": {"electrons_per_atom": 8.3, "centre_eV": -2.82, "lower_mark_eV": -4.1, "upper_mark_eV": -1.4}, "Sn 5s": {"electrons_per_atom": 1.3, "centre_eV": -7.56, "lower_mark_eV": -8.5, "upper_mark_eV": -3.5}, "Sn 5p": {"electrons_per_atom": 2.9, "centre_eV": -2.49, "lower_mark_eV": -4.5, "upper_mark_eV": -0.4}}, "shares_within_0.3_eV_of_the_valence_band_top_percent": {"Nb 4d": 45, "Sn 5p": 28, "Rh 4d": 23, "the rest": 4}, "shares_within_0.3_eV_of_the_conduction_band_bottom_percent": {"Nb 4d": 90, "Sn 5p": 6, "Rh 4d": 3, "the rest": 2}, "shares_of_the_highest_filled_state_percent": {"Sn 5p": 65, "Rh 4d": 25, "Nb 4d": 5, "the rest": 5}, "shares_of_the_lowest_empty_state_percent": {"Nb 4d": 99, "the rest": 1}}, "structure": {"cell": {"a": 6.165}, "sites": [["Nb", "4a", 0, 0, 0], ["Rh", "4c", 0.25, 0.25, 0.25], ["Sn", "4b", 0.5, 0.5, 0.5]], "relaxed_in": "r²SCAN", "starting_structure": "a calculated one from the Open Quantum Materials Database"}, "ground_state": {"method": "r²SCAN", "program": "our DFT code", "energy_above_hull_meV_per_atom": 0, "magnetic_order": "none"}, "notes_on_the_results": {"notes": ["The remaining notes are on the crystal's structure and ground state.", "Learned potentials relaxed some other structures of this formula and put them higher, and DFT didn't calculate them, so one may still be lower."]}, "run_times": {"this_property": ["Our DFT code, r²SCAN single point with density of states (3 atoms, 7×7×7 k-mesh, 16×16×16 k-mesh for the density of states): 9 s on 4 vCPUs (AMD EPYC)."]}}